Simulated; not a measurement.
{"series": "Adatoms on one layer of pseudomorphic Ag on Pt(111)", "what_changes": "the adatom", "about": "These values are gathered from the members' own records, and the series may have further members that aren't given here. A pair of members is compared in the methods that have both. The methods disagree on it if two put it in opposite orders, each by more than any stated margin, and it's otherwise too close to tell if one is within that margin. Signs are counted likewise. A percentage is null where the mean size is within the margin. Agreement between methods doesn't show that they're right.", "quantities": [{"quantity": "barrier for hopping, in the easiest direction, in eV", "methods_and_checks": ["Plane-wave PAW in the DFT code. Sites and paths were searched on a learned potential that was corrected to each member's first method, and were converged in every semilocal one, while any hybrid's values are single points. A barrier for hopping is the highest saddle on the lowest route that was found from the adatom's lowest site to a copy of it, less that site's energy. On flat faces, mostly of metals, r²SCAN+rVV10's barriers have a median error of 26% against 87 measurements, which misses our mark of 20%. No strained, capped, alloyed or partly covered metal was among them."], "members": [{"member": "Co", "note": "Its own record lists a doubt.", "PBEsol": 0.071, "r²SCAN+rVV10": 0.053, "RPBE": 0.037}, {"member": "Cu", "note": "Its own record lists a doubt.", "PBEsol": 0.087, "r²SCAN+rVV10": 0.08, "RPBE": 0.059}, {"member": "Mo", "note": "Its own record lists a doubt.", "PBEsol": 0.045, "r²SCAN+rVV10": 0.037, "RPBE": 0.026}, {"member": "Ru", "note": "Its own record lists a doubt.", "PBEsol": 0.06, "r²SCAN+rVV10": 0.052, "RPBE": 0.029}, {"member": "Ag", "note": "Its own record lists a doubt.", "PBEsol": 0.062, "r²SCAN+rVV10": 0.055, "RPBE": 0.04}, {"member": "W", "note": "Its own record lists a doubt.", "PBEsol": 0.056, "r²SCAN+rVV10": 0.077, "RPBE": 0.035}, {"member": "Pt", "note": "Its own record lists a doubt.", "PBEsol": 0.092, "r²SCAN+rVV10": 0.084, "RPBE": 0.06}], "agreement": {"margin": 0.02, "all methods": {"on_each_member's_sign": {"agree": 7, "disagree": 0}, "on_each_pair's_order": {"agree": 5, "disagree": 0, "too_close_to_tell": 16}}, "r²SCAN+rVV10 against PBEsol": {"on_each_member's_sign": {"agree": 7, "disagree": 0}, "on_each_pair's_order": {"agree": 7, "disagree": 0, "too_close_to_tell": 14}, "mean_difference": -0.005, "mean_absolute_difference_as_percent_of_the_mean_size": 16.3, "mean_absolute_difference_in_changes_between_members_as_percent_of_their_mean_size": 56.1}, "RPBE against PBEsol": {"on_each_member's_sign": {"agree": 7, "disagree": 0}, "on_each_pair's_order": {"agree": 7, "disagree": 0, "too_close_to_tell": 14}, "mean_difference": -0.0267, "mean_absolute_difference_as_percent_of_the_mean_size": 39.5, "mean_absolute_difference_in_changes_between_members_as_percent_of_their_mean_size": 35.5}}}, {"quantity": "adsorption energy, in eV", "methods_and_checks": ["Plane-wave PAW in the DFT code. Sites and paths were searched on a learned potential that was corrected to each member's first method, and were converged in every semilocal one, while any hybrid's values are single points. An adsorption energy is from the clean slab and the free atom, and is negative where the atom binds. Against 26 measured adsorption energies of metal atoms, nearly all on metals, r²SCAN+rVV10's median error is 26% (0.53 eV; always guessing the measured median gives 15%), and it binds too strongly in 21. That misses our mark of 10%."], "members": [{"member": "Co", "note": "Its own record lists a doubt.", "PBEsol": -2.975, "r²SCAN+rVV10": -2.815, "RPBE": -2.04}, {"member": "Cu", "note": "Its own record lists a doubt.", "PBEsol": -2.901, "r²SCAN+rVV10": -2.92, "RPBE": -2.072}, {"member": "Mo", "note": "Its own record lists a doubt.", "PBEsol": -2.461, "r²SCAN+rVV10": -2.194, "RPBE": -1.631}, {"member": "Ru", "note": "Its own record lists a doubt.", "PBEsol": -3.231, "r²SCAN+rVV10": -2.92, "RPBE": -2.122}, {"member": "Ag", "note": "Its own record lists a doubt.", "PBEsol": -2.486, "r²SCAN+rVV10": -2.572, "RPBE": -1.672}, {"member": "W", "note": "Its own record lists a doubt.", "PBEsol": -2.953, "r²SCAN+rVV10": -2.585, "RPBE": -2.024}, {"member": "Pt", "note": "Its own record lists a doubt.", "PBEsol": -4.25, "r²SCAN+rVV10": -4.025, "RPBE": -3.148}], "agreement": {"margin": 0.02, "all methods": {"on_each_member's_sign": {"agree": 7, "disagree": 0}, "on_each_pair's_order": {"agree": 16, "disagree": 2, "too_close_to_tell": 3}}, "r²SCAN+rVV10 against PBEsol": {"on_each_member's_sign": {"agree": 7, "disagree": 0}, "on_each_pair's_order": {"agree": 17, "disagree": 2, "too_close_to_tell": 2}, "mean_difference": 0.175, "mean_absolute_difference_as_percent_of_the_mean_size": 6.8, "mean_absolute_difference_in_changes_between_members_as_percent_of_their_mean_size": 30.7}, "RPBE against PBEsol": {"on_each_member's_sign": {"agree": 7, "disagree": 0}, "on_each_pair's_order": {"agree": 18, "disagree": 2, "too_close_to_tell": 1}, "mean_difference": 0.935, "mean_absolute_difference_as_percent_of_the_mean_size": 30.8, "mean_absolute_difference_in_changes_between_members_as_percent_of_their_mean_size": 22.2}}}]}